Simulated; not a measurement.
{"title": "HF splitting its H–F bond over AlF and O, with H₂O as the proton's relay, on amorphous Al₂O₃ with 7.2 F per nm², at site 2", "sort": "a cation's further halogenation", "process": "chemical etching, by neutral molecules or atoms in a vacuum, with no ions, light or solvent", "equation": "*AlF + *O + HF(g) + H₂O(g) → *AlF–F + *O–H + H₂O(g)", "notation": "A star marks an atom that is bound to the rest of the solid, a dot a dangling bond, and (g) one molecule or atom in the gas. A cation is written with every halogen that touches it, shared ones included, and without its other anions, so that isn't its valence.", "surface": "amorphous Al₂O₃ with 7.2 F per nm². The values are those of this slab's site 2 alone, and a glass's other sites can differ widely, even with the same formula.", "molecules": ["HF, hydrogen fluoride", "H₂O, water"], "series": [{"series": "A molecule parts over two of the surface's atoms (the etchant: HF; the surface: amorphous Al₂O₃ with 7.2 F per nm²; the site: 2; the cation's halogens: F; the atoms to which its halves are drawn: Al and O)", "what_changes": "the proton's relay", "here": "H₂O"}, {"series": "A molecule parts over two of the surface's atoms (the etchant: HF; the proton's relay: H₂O; the cation's halogens: F; the atoms to which its halves are drawn: a cation and O)", "what_changes": "the surface and its site", "here": "amorphous Al₂O₃ with 7.2 F per nm²; site 2, Al and O"}], "method": {"slab": "The slab was cut from a glass that the learned potential PET-MAD-S 1.6 quenched from the melt, and that r²SCAN+rVV10 relaxed to zero stress. Its lower part is held, and carries three split water molecules. That potential placed the water, and annealed the slab, and r²SCAN+rVV10 then chose among several forms. The top's F atoms took the places of the hydroxyls from four split water molecules. For this record DFT relaxed all but the 52 held atoms of the slab's 103 (Al₃₆H₆O₅₃F₈), in a periodic cell of 10.36 by 10.70 Å at 90° (1.11 nm²) that is 25 Å high. The cell's sides and the held atoms' places were set beforehand, with our DFT code, another plane-wave PAW code.", "dft": "Plane-wave PAW DFT in VASP 6.6.1, with a cutoff of 500 eV, the Γ point alone, Gaussian smearing of 0.01 eV and a dipole correction. Each gas is one molecule in a box, at the same cutoff. The PAW datasets are VASP's Al, F_GW_new, H_GW and O_GW_new, whose projectors are applied in real space on slabs. Structures were converged on r²SCAN+rVV10's own forces, to 0.03 eV/Å unless a doubt says otherwise, by our optimiser, in which a learned potential only chooses the next point. Each energy is then a single point from a fresh start, with its total moment held at a whole number. Where a closed shell on a slab had orbitals that polarise easily, or a narrow gap, a start with opposed moments was tried too, and a triplet if that won, if the gap was narrow or, in r²SCAN+rVV10, if one atom had filled and empty levels close together. A molecule with a small gap was tried at other total moments. Other methods began from r²SCAN+rVV10's moments, and on a slab kept an open shell's total. The lowest state is given, and that search can miss a lower one. The values in HSE06-D3(BJ), rev-vdW-DF2 and RPBE are such single points on r²SCAN+rVV10's structures, and not those methods' own minima or saddles. RPBE has no dispersion term, so can put a state that dispersion binds, as it does a large adsorbed molecule, far too high. Short launches in RPBE start each run, seed its spins, and print the charges of r²SCAN+rVV10's orbitals, which they then hold still. Their energies and forces, of which VASP can warn, aren't used. HSE06's exact exchange is on VASP's coarser grid (PRECFOCK = Fast), which by an estimate puts about 1% of such cases off by 0.02 to 0.05 eV, or over 10% of a small value.", "search": "Paths were searched with the potential PET-MAD (PET-MAD-S 1.6, learned from r²SCAN without spin), with D3(BJ) added. From 6 choices of reacting atoms it relaxed 170 poses with the bonds half made, tried to climb from 26 of them to saddles, and drove the bonds from 16 other starts, and found 23 paths, repeats included. The choices were of these sorts: over two bonded atoms; over two atoms that aren't bonded. 5 of the lowest paths were then tried in DFT. The record gives one that runs downhill from the gas if there is one, and otherwise the lowest, preferring those without side reactions. Each saddle has a negative curvature in DFT, and was followed down on both sides. A lower path, or another reaction altogether, may exist. Any barrier between the gas and the path's start wasn't searched for in DFT. Beside those counts, a second search from 38 new starts, with another learned potential, offered DFT two further paths. The lowest product was also sought by a second search, from new starts.", "zero_point_terms": "They are harmonic, from the vibrations of 13 atoms at and around the reacting bonds, with all the others held. DFT's are from central differences of 0.03 Å, which soften the turning of an X–H, so that a free H₂'s or HF's reads up to about 200i cm⁻¹. "}, "known_errors": ["This sort of step hasn't been checked against measurements. Where 17 saddles from the same search were set against experiments, mostly for small molecules on silicon and metals, r²SCAN+rVV10's energy from the gas was off by 0.38 eV on average (70% of their mean size), and too low in 16. These checks, and any counts of repeated searches, are from calculations in our DFT code, another code. The quickest 26 of 28 steps that were searched afresh in both codes had the same sort of outcome, though in one a search found only a part of the path. Their r²SCAN+rVV10 barriers and other energies differed by a mean 0.018 eV (under 2%), and by at most 0.05 eV but for two reaction energies (0.13 and 0.28 eV), whose searches probably found different products. The other 2 weren't compared.", "In a random 44 steps with a whole barrier, a harder search from another seed moved that by a mean 0.04 eV (3%), and lowered no highest saddle by over 0.05 eV, but in two it found only a barrier 0.3 or 0.5 eV (5 or 48%) higher. Of eight with a partial or stray path, it lowered one by 1.05 eV (75% of those barriers' mean). Of 11 with no barrier, it gave a saddle in one. ", "Energies are electronic ones, extrapolated to no smearing, with no zero-point, thermal or entropy terms and no spin–orbit coupling. They hold for this slab and coverage, and the slab's size wasn't varied for this case."], "doubts": ["This is one patch of 1.1 nm² of one glass, whose sites differ from each other and from other patches'.", "Some of these results are doubtful; see the notes after them."], "reacting_bonds": {"mechanism_searched": "The molecule's F goes to Al. Its H goes to O. The proton goes by way of H₂O, which takes it and gives up one of its own.", "site_and_mechanism": "over two bonded atoms", "bonds_to_form": ["Al89–F104", "O106–H105", "O78–H107"], "bonds_to_break": ["F104–H105", "O106–H107"], "bonds_free_to_break_or_stay": ["Al89–O78"]}, "outcome": "One saddle was found on the path. The step's largest rise is from the path's start to the products apart.", "values": [{"quantity": "barrier, for a later part of the step", "definition": "The energy of the saddle less that of the path's start.", "eV": {"r²SCAN+rVV10": 0.34, "HSE06-D3(BJ)": 0.33, "rev-vdW-DF2": 0.26, "RPBE": 0.06}, "agreement": "The slab's 3 methods with dispersion span 0.08 eV, or 24% of r²SCAN+rVV10's value.", "zero_point_term_to_add_eV": {"r²SCAN+rVV10": 0.0}}, {"quantity": "saddle's energy from the gas, for a later part of the step", "definition": "The energy of the saddle less that of the reactants apart. It's negative where the saddle lies below the gas's level.", "eV": {"r²SCAN+rVV10": -2.37, "HSE06-D3(BJ)": -2.13, "rev-vdW-DF2": -2.24, "RPBE": -1.75}, "agreement": "The slab's 3 methods with dispersion agree on the sign, and span 0.24 eV, or 10% of r²SCAN+rVV10's value. RPBE, without dispersion, has the same sign as r²SCAN+rVV10.", "zero_point_term_to_add_eV": {"r²SCAN+rVV10": 0.2}}, {"quantity": "reverse barrier, for a part of the step", "definition": "The energy of the saddle less that of the path's end.", "eV": {"r²SCAN+rVV10": 0.06, "HSE06-D3(BJ)": 0.03, "rev-vdW-DF2": 0.03, "RPBE": 0.01}, "agreement": "The slab's 3 methods with dispersion span 0.03 eV.", "zero_point_term_to_add_eV": {"r²SCAN+rVV10": -0.02}}, {"quantity": "largest rise", "definition": "Each method's own largest rise from one state to a later one, between the reactants and the products, among the states that it calculated. In r²SCAN+rVV10 it's from the path's start to the products apart.", "eV": {"r²SCAN+rVV10": 1.31, "HSE06-D3(BJ)": 1.19, "rev-vdW-DF2": 1.15, "RPBE": 0.54}, "agreement": "The slab's 3 methods with dispersion span 0.16 eV, or 12% of r²SCAN+rVV10's value.", "zero_point_term_to_add_eV": {"r²SCAN+rVV10": -0.12}}, {"quantity": "reaction energy", "definition": "The energy of the products apart less that of the reactants apart. It's negative where the step releases energy. The surface after was relaxed from this path's end, and may not be in its lowest form.", "eV": {"r²SCAN+rVV10": -1.4, "HSE06-D3(BJ)": -1.28, "rev-vdW-DF2": -1.35, "RPBE": -1.26}, "agreement": "The slab's 3 methods with dispersion agree on the sign, and span 0.12 eV, or 9% of r²SCAN+rVV10's value. RPBE, without dispersion, has the same sign as r²SCAN+rVV10.", "zero_point_term_to_add_eV": {"r²SCAN+rVV10": 0.09}}, {"quantity": "reaction energy before anything leaves", "definition": "The energy of the path's end less that of the reactants apart.", "eV": {"r²SCAN+rVV10": -2.42, "HSE06-D3(BJ)": -2.16, "rev-vdW-DF2": -2.27, "RPBE": -1.76}, "agreement": "The slab's 3 methods with dispersion agree on the sign, and span 0.26 eV, or 11% of r²SCAN+rVV10's value. RPBE, without dispersion, has the same sign as r²SCAN+rVV10.", "zero_point_term_to_add_eV": {"r²SCAN+rVV10": 0.23}}, {"quantity": "desorption energy of what leaves", "definition": "The energy of the products apart less that of the path's end. It includes the surface's relaxation afterwards, and no barrier to it was searched for.", "eV": {"r²SCAN+rVV10": 1.03, "HSE06-D3(BJ)": 0.88, "rev-vdW-DF2": 0.92, "RPBE": 0.49}, "agreement": "The slab's 3 methods with dispersion agree on the sign, and span 0.15 eV, or 15% of r²SCAN+rVV10's value. RPBE, without dispersion, has the same sign as r²SCAN+rVV10.", "zero_point_term_to_add_eV": {"r²SCAN+rVV10": -0.14}}], "rate_constants": {"about": "log₁₀ of rates in s⁻¹ over one saddle at one site, by harmonic transition-state theory. Each takes its method's energies, and r²SCAN+rVV10's quantum vibrations of the atoms that the zero-point terms cover, with those under 50 cm⁻¹ raised to that. The spread is that of the methods with dispersion. It isn't the whole error, since tunnelling, other paths, anharmonic motion and the other atoms' entropy are left out. None is given where a barrier is too low for the theory, or from a molecule that the method binds by under 3kT. They haven't been checked against measurements, and aren't rates of growth or etching.", "tables": [{"of": "From the path's start over the saddle. The molecule can desorb instead, so this doesn't rank gases by how readily they react. That saddle is only a later part's, and an earlier one may lie higher. The products lie above this saddle, so the whole step can be far slower.", "rates": [{"celsius": 25, "log10_per_second": {"r²SCAN+rVV10": 7.2, "HSE06-D3(BJ)": 7.3, "rev-vdW-DF2": 8.6, "RPBE": null}, "spread_in_decades": 1.4}, {"celsius": 250, "log10_per_second": {"r²SCAN+rVV10": 9.9, "HSE06-D3(BJ)": 10.0, "rev-vdW-DF2": 10.7, "RPBE": null}, "spread_in_decades": 0.8}, {"celsius": 600, "log10_per_second": {"r²SCAN+rVV10": 11.5, "HSE06-D3(BJ)": 11.5, "rev-vdW-DF2": 11.9, "RPBE": null}, "spread_in_decades": 0.4}]}]}, "notes": ["A separate search over sites and conformers found no product of this equation alone that lies more than 0.05 eV below this path's."], "states": {"about": "All of these are r²SCAN+rVV10's, unless a key names another method. An atom's number is its place in the cell, and a bonded neighbour is any atom within about 1.3 times the sum of the covalent radii, which at a saddle can be a mere contact. Energies count from the surface before the step, with any arriving gas far away. An imaginary wavenumber is from DFT's curvature along a direction that the optimiser's model gave, so its size is roughly a lower limit. Stiff vibrations are the harmonic ones above 1300 cm⁻¹, of the atoms around the reacting bonds alone. A slab's gap and edges are those of the whole thin slab at its k-points, surface states and underside included, so they aren't the material's own. Where a molecule has no bound empty level, its LUMO is a state of its box. The dipole is the whole cell's, and is positive where its positive end is on top. Bader's charges are from VASP's smooth valence density, in basins that critic2 found, and in tests lay up to 0.23 e from those of our DFT code (about 6% of Si's, and 10% of H's). ", "in_order": [{"state": "the surface before the step", "is": "a minimum", "lengths_Å": {"Al89–O78": 1.88}, "bonded_neighbours_Å": {"O78": "Al72 1.76, Al65 1.80, Al89 1.88", "Al89": "F71 1.78, O81 1.80, O78 1.88, O90 1.88, O56 1.88"}, "bader_charges_e": {"O78": -1.65, "Al89": 2.52}, "gap_eV": {"r²SCAN+rVV10": 4.48, "HSE06-D3(BJ)": 5.53}, "band_edges_from_the_vacuum_eV": {"r²SCAN+rVV10": {"highest_filled": -8.39, "lowest_empty": -3.91}, "HSE06-D3(BJ)": {"highest_filled": -9.28, "lowest_empty": -3.74}}, "dipole_e_Å": -1.36}, {"state": "the first arriving gas", "is": "a molecule of HF", "lengths_Å": {"F104–H105": 0.92}, "stiff_vibrations_per_cm": [4055], "bonded_neighbours_Å": {"F104": "H105 0.92", "H105": "F104 0.92"}, "bader_charges_e": {"F104": -0.77, "H105": 0.77}, "homo_lumo_gap_eV": {"r²SCAN+rVV10": 9.72, "HSE06-D3(BJ)": 10.73}}, {"state": "the second arriving gas", "is": "a molecule of H₂O", "lengths_Å": {"O106–H107": 0.96}, "stiff_vibrations_per_cm": [1629, 3778, 3882], "bonded_neighbours_Å": {"O106": "H107 0.96, H108 0.96", "H107": "O106 0.96"}, "bader_charges_e": {"O106": -1.25, "H107": 0.62}, "homo_lumo_gap_eV": {"r²SCAN+rVV10": 7.19, "HSE06-D3(BJ)": 7.95}}, {"state": "the path's start", "is": "a minimum", "energy_eV": -2.71, "lengths_Å": {"Al89–F104": 1.74, "O106–H105": 1.04, "O78–H107": 2.54, "F104–H105": 1.42, "O106–H107": 0.98, "Al89–O78": 2.0}, "stiff_vibrations_per_cm": [1681, 1709, 2421, 2690, 3615], "bonded_neighbours_Å": {"O78": "Al72 1.76, Al65 1.78, Al89 2.00", "Al89": "F104 1.74, F71 1.83, O81 1.84, O90 1.89, O78 2.00, O56 2.31", "F104": "Al89 1.74", "H105": "O106 1.04", "O106": "H107 0.98, H108 1.03, H105 1.04", "H107": "O106 0.98"}, "bader_charges_e": {"O78": -1.65, "Al89": 2.54, "F104": -0.83, "H105": 0.73, "O106": -1.33, "H107": 0.7, "sum over the atoms from the gas": 0.0}, "gap_eV": {"r²SCAN+rVV10": 4.65, "HSE06-D3(BJ)": 5.7}, "dipole_e_Å": -1.13, "other_bonds_since_the_reactants": "O56–Al89 parted"}, {"state": "the saddle", "is": "a saddle", "energy_eV": -2.37, "lengths_Å": {"Al89–F104": 1.66, "O106–H105": 0.96, "O78–H107": 0.99, "F104–H105": 2.43, "O106–H107": 1.71, "Al89–O78": 3.16}, "angles_deg": {"H105–F104–Al89": 85, "O78–Al89–F104": 125, "F104–H105–O106": 91, "H107–O106–H105": 138, "O106–H107–O78": 143, "Al89–O78–H107": 71}, "stiff_vibrations_per_cm": [1655, 3357, 3428, 3796], "bonded_neighbours_Å": {"O78": "H107 0.99, Al72 1.79, Al65 1.82", "Al89": "F104 1.66, F71 1.79, O90 1.80, O81 1.84", "F104": "Al89 1.66", "H105": "O106 0.96", "O106": "H105 0.96, H108 0.99", "H107": "O78 0.99"}, "bader_charges_e": {"O78": -1.54, "Al89": 2.52, "F104": -0.85, "H105": 0.68, "O106": -1.35, "H107": 0.7}, "gap_eV": {"r²SCAN+rVV10": 4.63, "HSE06-D3(BJ)": 5.68}, "dipole_e_Å": -1.03, "other_bonds_since_the_reactants": "O56–Al89 parted"}, {"state": "the path's end", "is": "a minimum", "energy_eV": -2.42, "lengths_Å": {"Al89–F104": 1.68, "O106–H105": 0.97, "O78–H107": 0.97, "F104–H105": 2.21, "O106–H107": 2.6, "Al89–O78": 3.21}, "stiff_vibrations_per_cm": [1648, 3559, 3610, 3754], "bonded_neighbours_Å": {"O78": "H107 0.97, Al72 1.81, Al65 1.84", "Al89": "F104 1.68, F71 1.82, O90 1.83, O81 1.85, O106 2.03", "F104": "Al89 1.68", "H105": "O106 0.97", "O106": "H105 0.97, H108 0.98, Al89 2.03", "H107": "O78 0.97"}, "bader_charges_e": {"O78": -1.5, "Al89": 2.53, "F104": -0.85, "H105": 0.69, "O106": -1.35, "H107": 0.67}, "gap_eV": {"r²SCAN+rVV10": 4.63, "HSE06-D3(BJ)": 5.68}, "dipole_e_Å": -0.99, "other_bonds_since_the_reactants": "Al89–O106 formed, and O56–Al89 parted"}, {"state": "the surface after the step", "is": "a minimum", "lengths_Å": {"Al89–F104": 1.64, "O78–H107": 0.97, "Al89–O78": 3.05}, "stiff_vibrations_per_cm": [3648], "bonded_neighbours_Å": {"O78": "H107 0.97, Al72 1.83, Al65 1.85", "Al89": "F104 1.64, F71 1.77, O90 1.76, O81 1.82", "F104": "Al89 1.64", "H107": "O78 0.97"}, "bader_charges_e": {"O78": -1.52, "Al89": 2.51, "F104": -0.84, "H107": 0.7}, "gap_eV": {"r²SCAN+rVV10": 4.61, "HSE06-D3(BJ)": 5.67}, "band_edges_from_the_vacuum_eV": {"r²SCAN+rVV10": {"highest_filled": -8.76, "lowest_empty": -4.14}, "HSE06-D3(BJ)": {"highest_filled": -9.67, "lowest_empty": -3.99}}, "dipole_e_Å": -1.49, "other_bonds_since_the_reactants": "O56–Al89 parted"}, {"state": "the leaving gas", "is": "a molecule of H₂O", "lengths_Å": {"O106–H105": 0.96}, "stiff_vibrations_per_cm": [1631, 3777, 3880], "bonded_neighbours_Å": {"H105": "O106 0.96", "O106": "H108 0.96, H105 0.96"}, "bader_charges_e": {"H105": 0.61, "O106": -1.23}, "homo_lumo_gap_eV": {"r²SCAN+rVV10": 7.2, "HSE06-D3(BJ)": 7.95}}]}, "structures": {"about": "Positions in Å of the reacting groups and the atoms that hold them, with the vacuum along +z. The minima and saddles are r²SCAN+rVV10's. The slab is periodic in its plane, so two bonded atoms may be printed a cell apart.", "the path's start": "O56 8.63 5.93 13.49; Al65 5.16 5.96 14.36; F71 9.03 6.77 15.85; Al72 7.07 8.49 13.92; O78 6.46 7.10 14.81; O81 6.16 4.66 15.01; Al89 7.61 5.65 15.55; O90 8.70 4.11 15.44; F104 7.08 5.97 17.18; H105 6.66 7.31 17.36; O106 6.34 8.31 17.45; H107 5.64 8.47 16.79; H108 7.11 8.95 17.22", "the saddle": "O56 8.63 5.92 13.43; Al65 5.04 5.88 14.41; F71 8.91 6.58 15.87; Al72 7.02 8.57 13.84; O78 5.98 7.41 14.72; O81 6.28 4.80 15.18; Al89 7.75 5.25 16.19; O90 8.75 3.93 15.47; F104 7.61 4.84 17.79; H105 6.63 7.05 18.05; O106 6.83 7.27 17.14; H107 5.99 7.61 15.68; H108 7.39 8.08 17.15", "the path's end": "O56 8.62 5.94 13.42; Al65 5.04 5.88 14.43; F71 8.91 6.56 15.87; Al72 7.04 8.57 13.84; O78 5.94 7.45 14.75; O81 6.27 4.80 15.18; Al89 7.72 5.24 16.25; O90 8.70 3.93 15.43; F104 7.76 4.56 17.78; H105 6.89 6.55 18.15; O106 6.84 6.80 17.21; H107 5.48 8.04 15.38; H108 7.27 7.67 17.12"}, "notes_on_the_results": {"doubts": ["Off the path, the search met a minimum at -2.15 eV in r²SCAN+rVV10, in which bonds have already changed (F104–H105 parted). So there may be an easier way, and no value counts from it.", "At the path's start F104–H105 parted already. No saddle was located for that, and one may lie higher.", "One of the potential's lowest adsorbed complexes reacted as DFT relaxed it, by this step or another, so there may be a way with no barrier.", "On this path Al89 moves by 1.2 Å and parts from O78 and O56, so the values include pulling it from its site. The molecule may split more easily in another way."]}, "run_times": ["search for the step's paths with the learned potential PET-MAD and D3(BJ) (108 atoms): 5,624 s on 16 vCPUs (AMD EPYC).", "starts for a second search with the learned potential PET-MAD and D3(BJ) (108 atoms): 361 s on 8 vCPUs (Intel Xeon).", "searches for saddles and their ends with a learned potential, and not DFT (108 atoms): 39 s on one shared H100.", "single points on a second search's paths with the learned potential PET-MAD and D3(BJ) (108 atoms): 134 s on 4 vCPUs (Intel Xeon).", "r²SCAN+rVV10 relaxation in VASP, with the learned potential PET-MAD choosing the steps, 12 runs (103 to 108 atoms): 233 to 925 s each on 32 vCPUs (AMD EPYC, Intel Xeon).", "r²SCAN+rVV10 single point in VASP, after a rough start in RPBE, 15 runs (103 to 108 atoms): 168 to 324 s each on 32 vCPUs (AMD EPYC, Intel Xeon).", "r²SCAN+rVV10 relaxation of a molecule in VASP, with the learned potential PET-MAD choosing the steps, 3 runs (2 to 3 atoms): 79 to 112 s each on 8 vCPUs (AMD EPYC, Intel Xeon).", "r²SCAN+rVV10 single point of a molecule in VASP, after a rough start in RPBE, 3 runs (2 to 3 atoms): 91 to 97 s each on 8 vCPUs (AMD EPYC).", "r²SCAN+rVV10 search for saddles and their ends in VASP, with the learned potential PET-MAD choosing the steps (108 atoms): 2,981 s on 32 vCPUs (Intel Xeon).", "search for the lowest product with the learned potential PET-MAD and D3(BJ), 2 runs (105 to 108 atoms): 324 to 417 s each on 16 vCPUs (AMD EPYC).", "first guesses at the step's saddles with the learned potential PET-MAD and D3(BJ) (105 atoms): 291 s on 16 vCPUs (AMD EPYC).", "relaxations with a learned potential, and not DFT (105 atoms): 37 s on one shared H100.", "checks of the proposed structures with the learned potential PET-MAD and D3(BJ) (105 atoms): 22 s on 8 vCPUs (Intel Xeon).", "rev-vdW-DF2 single point of a molecule in VASP, after a rough start in RPBE, 3 runs (2 to 3 atoms): 30 to 38 s each on 8 vCPUs (AMD EPYC, Intel Xeon).", "RPBE single point of a molecule in VASP, after a rough start in RPBE, 3 runs (2 to 3 atoms): 17 to 20 s each on 8 vCPUs (AMD EPYC, Intel Xeon).", "HSE06-D3(BJ) single point of a molecule in VASP, after a rough start in RPBE, 3 runs (2 to 3 atoms): 25 to 30 s each on 8 vCPUs (AMD EPYC, Intel Xeon).", "rev-vdW-DF2 single point in VASP, after a rough start in RPBE, 5 runs (103 to 108 atoms): 108 to 161 s each on 16 vCPUs (AMD EPYC).", "RPBE single point in VASP, after a rough start in RPBE, 5 runs (103 to 108 atoms): 105 to 213 s each on 16 vCPUs (AMD EPYC).", "HSE06-D3(BJ) single point in VASP, after a rough start in RPBE, 5 runs (103 to 108 atoms): 238 to 425 s each on 32 vCPUs (AMD EPYC, Intel Xeon).", "r²SCAN+rVV10 force constants by finite differences in VASP, 5 runs (103 to 108 atoms): 1,738 to 4,787 s each on 32 vCPUs (AMD EPYC, Intel Xeon).", "r²SCAN+rVV10 force constants by finite differences in VASP, 3 runs (2 to 3 atoms): 263 to 425 s each on 8 vCPUs (AMD EPYC, Intel Xeon)."]}